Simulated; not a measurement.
{"formula": "YInSe2", "space_group": "R3m", "property": "surface energy and band edges", "of": {"face": "(0 0 0 1)", "terminations": ["half a plane of In, with Se at 2.20 Å beneath it as cut", "half a plane of In, with Se at 2.36 Å beneath it as cut"]}, "method": {"name": "r²SCAN+rVV10 on a slab", "program": "dft"}, "notes": ["The cut leaves half of one plane on each side, and a face that ends in a whole plane can have very different values.", "The cut breaks 20.7 In–Se (3.23 to 3.34 Å) bonds per nm², for the two new faces together.", "The slab's two sides differ, so its energy and stress are their means, and any pair of numbers is in the order of the terminations.", "The slab is bare and stoichiometric. A learned potential (PET-OMat) chose its cut."], "caution": "Some of these results are doubtful; see the notes after them.", "structure": {"cell": {"a": 4.089, "c": 23.401}, "sites": [["Y", "3a", 0, 0, 0], ["In", "3a", 0, 0, 0.1694], ["Se", "3a", 0, 0, 0.4019], ["Se", "3a", 0, 0, 0.5967]], "relaxed_in": "r²SCAN+rVV10", "starting_structure": "a calculated one from the Alexandria database", "slab": {"atoms": 24, "thickness_A": 23.4, "surface_cell": {"a": 4.09, "b": 7.08, "gamma": 90.0}}}, "values": {"mean_surface_energy_J_per_m2": null, "ionisation_energy_eV": null, "electron_affinity_eV": null}, "ground_state": {"method": "r²SCAN+rVV10", "program": "dft", "energy_above_hull_meV_per_atom": 54, "magnetic_order": "none"}, "notes_on_the_results": {"notes": ["As cut, the slab has an electric field inside, from a polar cut or from charge that passes between its sides, and it wasn't relaxed. Another termination of this face needn't have one. Such a field tilts a slab's levels, and makes its energy depend on its thickness. So its figures are unreliable, and none is given as a value.", "The remaining notes are on the crystal's structure and ground state.", "Another structure of this formula, one built by analogy with a form of TlYSe₂, in space group R-3m, lies 20 meV per atom below the crystal.", "At its size, the gap in r²SCAN+rVV10 is typically 20 to 40% too narrow, by our tests, and can be under half the real one."], "on_the_method": {"known_error": "None applies, since it gives no value."}}, "run_times": {"this_property": ["The learned potential PET-OMat, first guess at the structure, which DFT may not use (4 atoms): 8 s on 4 vCPUs (AMD EPYC).", "The learned potential PET-OMat, screening and relaxations of candidate slabs (at most 128 atoms, 12 faces): 2.0 min on 16 vCPUs (AMD EPYC).", "r²SCAN+rVV10 single point (24 atoms, 28 k-points, cell with vacuum): 16 s on 16 vCPUs (AMD EPYC).", "r²SCAN+rVV10 single point (8 atoms, 140 k-points): 52 s on 4 vCPUs (Intel Xeon).", "r²SCAN+rVV10 single point with band energies (4 atoms, 196 k-points, bands at 1 k-point): 12 s on 4 vCPUs (Intel Xeon).", "HSE06 single point with band energies (4 atoms, 196 k-points, bands at 3 k-points): 31 s on 16 vCPUs (Intel Xeon).", "Together these used 49 vCPU-minutes."]}}